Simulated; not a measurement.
{"formula": "Nd2CuO4", "space_group": "I4/mmm", "property": "relaxed structure and ground state", "method": {"name": "AM05", "program": "VASP 6.6.1", "in_general": "The crystal is relaxed with density functional theory in VASP, a plane-wave PAW code, using AM05, a GGA functional, with spin. DFT starts from a learned potential's guess (PET-MAD or PET-OMat) where that lies near the starting structure, and from the starting structure too where the guess goes far. A few collinear magnetic orders are tried wherever a moment survives, and the relaxation keeps the starting symmetry unless such an order lowers it. All this is at 0 K, for perfectly ordered crystals, without zero-point energy, spin–orbit coupling, a Hubbard U or long-range dispersion forces. VASP gives the energies, forces and stresses, and our own optimiser moves the atoms and the cell, with the stress corrected for the finite cutoff.", "caveats": ["Holding 4f in the core can leave false steps in formation energy against La and Lu, which keep it in the valence. We haven't measured them in AM05. A frozen 4f shell overstates the lanthanides' contraction. In our r²SCAN tests against measured cells, insulators' volumes were typically 2% too large with Pr or Nd and 1 to 2% too small with Dy to Tm, against 0.5% too large with Y, La or Lu.", "Our PAW files hold the 4f electrons of Nd in the core, as those of a trivalent ion, so its 4f moments and levels are left out unless a method treats that shell by name."]}, "notes": ["Nd is calculated as trivalent, with its 4f electrons held in the core, so their moment and levels are left out.", "Holding 4f in the core can leave false steps in formation energy against La and Lu, which keep it in the valence. We haven't measured them in AM05. A frozen 4f shell overstates the lanthanides' contraction. In our r²SCAN tests against measured cells, insulators' volumes were typically 2% too large with Pr or Nd and 1 to 2% too small with Dy to Tm, against 0.5% too large with Y, La or Lu."], "structure": {"cell": {"a": 3.924, "c": 12.206}, "sites": [["Nd", "4e", 0, 0, 0.3507], ["Cu", "2a", 0, 0, 0], ["O", "4c", 0, 0.5, 0], ["O", "4d", 0, 0.5, 0.25]], "relaxed_in": "AM05", "starting_structure": "a measured one from the Crystallography Open Database", "before_relaxation": {"space_group": "I4/mmm", "cell": {"a": 3.949, "c": 12.187}, "sites": [["Nd", "4e", 0, 0, 0.3511], ["Cu", "2a", 0, 0, 0], ["O", "4c", 0, 0.5, 0], ["O", "4d", 0, 0.5, 0.25]]}}, "values": {"volume_Å3_per_atom": 13.43, "density_g_per_cm3": 7.35, "band_gap_eV": 0.0, "magnetic_order_without_4f_moments": "none"}, "measured": ["Measured at 293 K: a = 3.949 Å and c = 12.187 Å (Makarova et al., Acta Crystallographica B, 1996; COD 2101454). The relaxed volume is 1.1% smaller. In the measured cell, the relaxed fractional coordinates put every atom within 0.01 Å of its measured place."], "notes_on_the_results": {"notes": ["Relaxed Nd₂CuO₄: space group I4/mmm, 7 atoms in the primitive cell, 13.43 Å³ per atom, 7.35 g/cm³", "Neighbours: Nd has 8 O (4 at 2.32 and 4 at 2.68 Å) [NdO₈ cube]. Cu has 4 O at 1.96 Å [CuO₄ square]. O1 has 2 Cu at 1.96 Å (180° apart) and 4 Nd at 2.68 Å. O2 has 4 Nd at 2.32 Å. The shortest Nd–Cu distance is 3.32 Å, Nd–Nd 3.65 Å and Cu–Cu 3.92 Å.", "Elemental O couldn't be calculated in AM05, so there is no formation energy.", "Magnetism: no moments. Nd's 4f moment is left out, since its 4f electrons are held in the core.", "This is the lowest state found from five collinear starts. On the structure relaxed from parallel spins, rougher runs with fewer k-points give the states these energies in meV per Cu: parallel (0.2 μB on Cu), −2.5; no moments, 0. With each relaxed and with the full k-points, none of them keeps its moments.", "Band gap (AM05): none, so it is a metal. The density of states at the Fermi level, averaged over about 0.1 eV, is 0.11 per eV per atom."]}, "run_times": {"this_calculation": ["VASP, AM05 single point, 12 runs: from 16 s (7 atoms, 256 k-points, light settings) to 99 s (14 atoms, 144 k-points, spin-polarised, light settings) on 16 vCPUs, summing to 7.8 min.", "The learned potential PET-OMat, finite-difference Hessian to precondition DFT's relaxation (7 atoms): 9 s on 4 vCPUs (Intel Xeon).", "VASP, AM05 relaxation (7 atoms, 243 k-points, 3 steps): 44 s on 16 vCPUs (AMD EPYC).", "VASP, AM05 single point with band energies (7 atoms, 512 k-points, bands at 127 k-points): 39 s on 16 vCPUs (AMD EPYC).", "Together these used 2.5 vCPU-hours."]}}